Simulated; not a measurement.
{"subject": "Diffusion of one Pt adatom on Au(111) under 1.5% of biaxial compression", "series": ["Adatoms on Au(111) under 1.5% of biaxial compression, in which the adatom changes", "Pt adatoms on Au(111), under strain, in which the biaxial strain changes"], "substrate": "The cell has Au₆₄ and one adatom, in 11.42 × 11.42 Å at 60°, and is 22.6 Å high. It was cut from the fcc crystal (a = 4.101 Å in r²SCAN+rVV10), with close-packed rows along x, and its lowest 32 atoms are held. The clean slab was relaxed in each semilocal method, also from one random shake, which found nothing lower by over 0.02 eV. No other reconstruction was tried, whatever the real face does.", "method": {"r²SCAN+rVV10": "Plane-wave PAW in the DFT code, with a cutoff of 570 eV (the middle of a smooth one), 3 × 3 k-points centred on Γ, Gaussian smearing of 0.15 eV extrapolated to zero, and a dipole correction. Sites and saddles were run without spin, unless a test of each found a lower magnetic state. Each site and saddle is converged to 0.03 eV/Å on DFT's own forces, and each saddle's DFT curvature along its path is negative or nearly zero, unless a doubt says otherwise. Forces had an SCF tolerance of 1e-6 eV an atom, which is looser than the default. Each energy had the default, and the program's search for lower electronic states.", "PBEsol": "Converged in the same way at its own lattice constant (-0.4%), with a cutoff of 420 eV. Its points began at r²SCAN+rVV10's, and it had no search of its own for other sites or paths.", "RPBE": "Converged in the same way at its own lattice constant (+2.4%), with a cutoff of 420 eV. Its points began at r²SCAN+rVV10's, and it had no search of its own for other sites or paths.", "search": "The learned potential PET-MAD-S v1.6.0, corrected to this case's 9 r²SCAN+rVV10 points, proposed the structures. From 6 unlike places it found 2 sites and traced 2 paths between sites, and 4 exchanges with one surface atom, of which DFT followed the lowest if it came within about 0.6 eV of the hops. Every energy here is DFT's, but which sites a saddle joins, and the stability of each point in other directions, rest on that corrected potential. An exchange that DFT didn't follow can still end far below the adatom's lowest site.", "left_out": "The energies have no zero-point or thermal part, and no spin–orbit coupling. The cell is neutral, and the surface has no defects but those named."}, "known_errors": ["No measurement on a strained, capped, alloyed or partly covered metal was compared. Against 87 measured barriers on flat faces, mostly of metals, r²SCAN+rVV10's median error is 26% (0.08 eV), more often too high than too low, which misses our mark of 20%. Between cases that share an adatom or a substrate and differ by over 0.1 eV, it has the right order in 169 of 186 pairs, with a mean error of 47% of the mean difference. The measurements have errors too, and those of different laboratories sometimes differ severalfold. On the 67 that all three have, the median errors are 25% in r²SCAN+rVV10, 26% in PBEsol and 19% in RPBE.", "Against 26 measured adsorption energies of metal atoms, nearly all on metals, r²SCAN+rVV10's median error is 26% (0.53 eV; always guessing the measured median gives 15%), and it binds too strongly in 21. That misses our mark of 10%.", "A harder search from other starts, begun on another potential, was made for 24 random cases of this sort. It changed none of 31 barriers by over 0.03 eV, and 2 more had a value in only one of the searches. Rearranged structures are only met by chance, and it met one over 0.1 eV below the usual search's lowest in 1 of those cases. In one its lowest site was 1.6 eV (20%) higher.", "In 15 random cases on flat metals, two more layers with a finer k-mesh and more vacuum changed barriers by a mean of 0.01 eV (2% of their mean size) and at most 0.03 eV, and adsorption energies by a mean of 0.04 eV (1% or less of their mean size) and at most 0.14 eV. In 1 case the larger cell gave no barrier. In one more the two cells' lowest sites were unlike structures, 2.8 eV apart.", "In 11 random cases on flat metals, a wider cell changed barriers by a mean of 0.01 eV (3% of their mean size) and at most 0.07 eV, and adsorption energies by a mean of 0.04 eV (1% of their mean size) and at most 0.11 eV. In one more the two cells' lowest sites were unlike structures, 1.1 eV apart."], "meanings": "An adsorption energy is from the clean slab and the free atom, and is negative where the atom binds. A barrier for hopping is the highest saddle on the lowest route that was found from the adatom's lowest site to a copy of it, less that site's energy. A structure counts as rearranged, and not as a site, if an atom of the slab has left its place, or if the adatom lies over 2 Å below where it would touch the slab from above (by covalent radii).", "energies_eV": {"barrier for hopping, in the easiest direction": {"r²SCAN+rVV10": 0.124, "PBEsol": 0.137, "RPBE": 0.105}, "adsorption energy": {"r²SCAN+rVV10": -4.083, "PBEsol": -4.296, "RPBE": -3.216}}, "agreement_between_methods": ["The barrier for hopping spans 0.032 eV among these 3 methods, or 26% of their mean size.", "The adsorption energy spans 1.080 eV among these 3 methods, or 28% of their mean size.", "They agree on the sign of each energy that more than one of them gives."], "rates_per_second": {"about": "At 25, 100, 250 and 400 °C, for crossing one copy of that saddle from the site that its barrier counts from, by transition-state theory with no tunnelling or recrossing. Every method takes r²SCAN+rVV10's prefactors, which treat the adatom alone, on a held slab, as a quantum harmonic oscillator. The prefactors haven't been checked against measurements, and an error of 0.1 eV in a barrier changes a rate 49-fold at 25 °C and 5.6-fold at 400 °C.", "hopping, in the easiest direction": {"prefactor": "2.1e12, 2.1e12, 2.1e12, 2.1e12 (from vibrations of 2.4, 2.4 and 4.1 THz at the site, and 2.8 and 4.1 THz across the saddle)", "note": "The barrier is under 3 kT from 250 °C in r²SCAN+rVV10 and RPBE, and from 400 °C in PBEsol. The motion is then no longer by separate hops, and the rate is only a scale.", "r²SCAN+rVV10": "1.7e10, 4.5e10, 1.4e11, 2.5e11", "PBEsol": "1.0e10, 3.0e10, 1.0e11, 2.0e11", "RPBE": "3.6e10, 8.1e10, 2.1e11, 3.5e11", "fastest_over_slowest": "3.5, 2.7, 2, 1.7"}}, "routes_in_r²SCAN+rVV10": {"barrier for hopping, in the easiest direction": "Routes of this height span the whole plane. On the corrected potential one of them has 2 moves, of 1.6 and 1.7 Å, and advances by (-1.4, 2.5) Å."}, "sites_and_saddles_in_r²SCAN+rVV10": {"lowest site": {"place": "an fcc hollow (above no atom of the second layer)", "nearest_neighbours_A": "3 Au at 2.59", "height_over_the_clean_slab's_outermost_atom_A": 1.86, "most_displaced_atom_of_the_slab": "Au, by 0.13 Å", "adatom's_Bader_charge_e": -0.15, "adatom's_Hirshfeld_moment_muB": 0.0, "change_in_the_work_function_eV": -0.16, "atoms_around_the_adatom_A": "Pt 0.00 0.00 0.00; Au 1.53 -0.89 -1.89; Au -0.01 1.77 -1.89; Au -1.54 -0.89 -1.89; Au 2.87 1.66 -1.87; Au -0.01 -3.32 -1.87; Au -2.88 1.66 -1.87"}, "saddle of the hop": {"energy_over_the_lowest_site_eV": 0.124, "place": "0.3 Å from a bridge", "nearest_neighbours_A": "2 Au at 2.57, 1 Au at 2.71", "height_over_the_clean_slab's_outermost_atom_A": 1.87, "most_displaced_atom_of_the_slab": "Au, by 0.21 Å", "adatom's_Bader_charge_e": -0.15, "adatom's_Hirshfeld_moment_muB": 0.0, "change_in_the_work_function_eV": -0.14, "adatom's_rough_share_of_the_motion_along_the_path": 0.67, "atoms_around_the_adatom_A": "Pt 0.00 0.00 0.00; Au 1.10 1.21 -1.98; Au -0.50 -1.56 -1.98; Au -1.84 1.06 -1.68; Au 2.37 -1.37 -1.74; Au -0.44 3.60 -1.86; Au -3.34 -1.43 -1.86"}, "other site 1": {"energy_over_the_lowest_site_eV": 0.093, "place": "an hcp hollow (above an atom of the second layer)", "nearest_neighbours_A": "3 Au at 2.60", "height_over_the_clean_slab's_outermost_atom_A": 1.91, "most_displaced_atom_of_the_slab": "Au, by 0.10 Å", "adatom's_Bader_charge_e": -0.15, "adatom's_Hirshfeld_moment_muB": 0.0, "change_in_the_work_function_eV": -0.15, "atoms_around_the_adatom_A": "Pt 0.00 0.00 0.00; Au 1.51 0.88 -1.93; Au 0.00 -1.75 -1.92; Au -1.52 0.88 -1.92; Au 2.88 -1.66 -1.89; Au 0.00 3.32 -1.89; Au -2.88 -1.66 -1.89"}}, "clean_surface": {"work_function_eV": {"r²SCAN+rVV10": 5.19, "PBEsol": 5.24, "RPBE": 4.95}, "top_layer's_d_band_centre_from_the_Fermi_level_eV": {"r²SCAN+rVV10": {"Au": -3.74}}}, "free_atom": {"moment_muB": {"r²SCAN+rVV10": 2.0, "PBEsol": 2.0, "RPBE": 2.0}, "has_fractional_occupations_in": ["PBEsol"]}, "run_times": ["r²SCAN+rVV10 relaxation of a bulk metal in the DFT code (1 atoms): 8 s on 8 vCPUs (AMD EPYC).", "r²SCAN+rVV10 relaxation of a clean slab (64 atoms): 371 s on 16 vCPUs (AMD EPYC).", "search for sites and paths on the learned potential PET-MAD-S v1.6.0 (65 atoms): 139 s on 8 vCPUs (Intel Xeon).", "r²SCAN+rVV10 single points that steer the search in the DFT code, 3 runs (65 atoms): 13 to 25 s each on one H100.", "search for sites and paths on the learned potential PET-MAD-S v1.6.0, corrected to the DFT points so far, 3 runs (65 atoms): 104 to 215 s each on 8 vCPUs (Intel Xeon).", "r²SCAN+rVV10 points that settle a minimum, and its search for lower states, in the DFT code, 2 runs (65 atoms): 50 to 77 s each on one H100.", "r²SCAN+rVV10 points that settle a saddle, and its search for lower states, in the DFT code (65 atoms): 49 s on one H100.", "r²SCAN+rVV10 single point of a clean slab, with the search for lower states, in the DFT code (64 atoms): 30 s on one H100.", "r²SCAN+rVV10 states of a free atom in the DFT code (1 atoms): 323 s on 8 vCPUs (AMD EPYC).", "r²SCAN+rVV10 single points for the adatom's vibrations in the DFT code, 2 runs (65 atoms): 27 to 29 s each on one H100.", "PBEsol relaxation of a bulk metal in the DFT code (1 atoms): 7 s on 8 vCPUs (AMD EPYC).", "PBEsol relaxation of a clean slab, 2 runs (64 atoms): 19 to 300 s each on 16 vCPUs (AMD EPYC).", "PBEsol single point of a clean slab, with the search for lower states, in the DFT code (64 atoms): 300 s on 16 vCPUs (AMD EPYC).", "PBEsol states of a free atom in the DFT code (1 atoms): 16 s on 8 vCPUs (AMD EPYC).", "PBEsol points that settle a minimum, and its search for lower states, in the DFT code, 2 runs (65 atoms): 27 to 38 s each on one H100.", "PBEsol points that settle a saddle, and its search for lower states, in the DFT code (65 atoms): 35 s on one H100.", "RPBE relaxation of a bulk metal in the DFT code (1 atoms): 7 s on 8 vCPUs (AMD EPYC).", "RPBE relaxation of a clean slab, 2 runs (64 atoms): 24 to 245 s each on 16 vCPUs (AMD EPYC).", "RPBE single point of a clean slab, with the search for lower states, in the DFT code (64 atoms): 828 s on 16 vCPUs (Intel Xeon).", "RPBE states of a free atom in the DFT code (1 atoms): 24 s on 8 vCPUs (AMD EPYC).", "RPBE points that settle a minimum, and its search for lower states, in the DFT code, 2 runs (65 atoms): 26 to 30 s each on one H100.", "RPBE points that settle a saddle, and its search for lower states, in the DFT code (65 atoms): 29 s on one H100."]}